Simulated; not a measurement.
{"material": "amorphous SiO₂/largely crystalline HfO₂ with an oxide layer of 75% Sn and 25% Ge", "family": "dipole layers between amorphous silica and largely crystalline hafnia", "design": {"dopant": "Sn", "codopant": "Ge", "share": 25}, "added_cations_1e14_per_cm2": {"Ge": 1.81, "Sn": 5.44}, "method": "Learned potentials made this structure. NEP89 quenched the two films, and PET-MAD relaxed them, and then, with every mass set to 25 u, melted the middle of the stack at 5000 K, held it at 3200 K for 4.5 ps, cooled it to 1400 K in 9 ps and then to 100 K, and relaxed it. r²SCAN at 500 eV (PAW, Γ point, dipole correction) then relaxed it for up to 12 steps, towards 0.12 eV/Å. Atoms tagged 0 stayed where the potentials put them, and those tagged 2 moved as one body. The undoped stacks' and crystalline oxides' values were calculated beforehand in the DFT code, with the same PAW files. A threshold shift is the vacuum step of a blank, which is the same stack with a layer of HfO₂, less this stack's.", "check_against_measurements": "This method missed its check: for six elements, differences between mean shifts were 0.32 V off, where 0.25 was allowed and predicting no change gives 0.44. That supports a large change's direction, and not its size. The other quantities are unchecked. No measured shift was compared for Ge. No measured shift was compared for Sn.", "limits": "There is no silicon channel, gate metal or fixed charge, and the layer was put at the interface by hand. The potentials have no explicit long-range electrostatics. PET-MAD's energies favour large dipoles more than r²SCAN's do, so it probably exaggerates differences between layers. The slab's free faces can set its gap. The melt's height is fixed by an assumed volume for each oxide, which the added thickness mostly repeats.", "note": "This is one small glass. Its step scatters from glass to glass by 0.6 to 1.2 V, depending on the layer, so only the mean of many is a prediction. A state's shares are as the DFT code divides it among the atoms, and another division would give other shares.", "zero_of_the_shifts": "The blank only adds HfO₂ to HfO₂, which should shift nothing, yet its vacuum step lies 0.26 ± 0.05 V from that of the stack with no layer, for an unknown cause. So the zero of these shifts is unsure by about that much, and those from the blank were mostly more negative than the measured ones.", "threshold_shift_of_all_cells_V": {"mean": 0.03, "standard_error": 0.074, "cells": 123, "mean_from_the_stack_with_no_layer": 0.295}, "r2SCAN": {"vacuum_step_hafnia_less_silica_eV": -1.453, "slab_gap_eV": 2.961, "highest_filled_state_shares": {"Si": 0.0, "O": 0.95, "Hf": 0.04, "Sn": 0.0, "Ge": 0.0}, "lowest_empty_state_shares": {"Si": 0.04, "O": 0.59, "Hf": 0.05, "Sn": 0.31, "Ge": 0.02}, "threshold_shift_V": -0.852, "largest_force_left_eV_per_angstrom": 0.107, "dopants": {"Ge": {"effective_coordination_number": 3.96, "oxygen_bond_angstrom": 1.746, "share_of_its_oxygens_on_Si": 0.38, "share_of_its_oxygens_on_Hf": 0.5}, "Sn": {"effective_coordination_number": 5.49, "oxygen_bond_angstrom": 2.047, "share_of_its_oxygens_on_Si": 0.39, "share_of_its_oxygens_on_Hf": 0.54}}, "Si_O_Si_bridges": 40, "oxygens_on_one_Si": 16, "O_O_bonds": 0}, "structure_from_the_learned_potentials": {"cell_angstrom": [10.5, 10.5, 29.0], "elements": "Si O Si Si Si O O Si O O Si O O O O O Si O Si O O O O Si O Si Si O O O O Si O O O Si Si Si O O O Si Si Si Si O Si O O O O O O Si O O Si O O O O O O O O O Si O O Si O O Hf Hf O O O O Hf O Hf O O O O O O O Hf O O O O Hf Hf O O O Hf Hf O O Hf Hf O O O Hf O O O O O O O Hf Hf O Hf O O O O O O O O Hf O Hf O Hf Hf O O Hf O Hf O Hf O Hf Hf O O Sn Sn Ge O O O O O Sn Ge Sn O O O O Sn O O O Sn O O O", "tags": "000101000001100001110101011000110100001110110110101011000011010011101011212221211122111211212222122122212211221122212211112211121211211221221111111111111111111111111111", "positions_angstrom": [[4.517, 4.554, 6.078], [3.075, 4.313, 6.771], [4.161, 9.939, 6.095], [5.75, 7.57, 15.783], [8.043, 7.101, 6.161], [2.659, 2.377, 11.924], [4.951, 3.144, 5.422], [3.866, 0.668, 8.576], [1.1, 3.578, 8.438], [8.564, 9.489, 8.527], [5.426, 1.963, 6.439], [9.945, 10.464, 10.555], [0.574, 4.158, 12.815], [9.339, 2.092, 8.166], [1.422, 2.11, 6.331], [8.844, 5.83, 5.564], [1.598, 0.598, 6.912], [2.187, 4.1, 18.634], [9.313, 9.129, 9.877], [0.004, 8.039, 9.587], [9.036, 8.365, 6.223], [4.466, 3.833, 10.644], [6.899, 2.22, 7.004], [1.511, 8.837, 15.794], [2.257, 0.732, 8.39], [5.23, 5.242, 11.03], [0.763, 7.27, 10.789], [7.51, 6.721, 7.658], [4.508, 1.939, 7.793], [8.569, 0.456, 6.27], [2.289, 7.867, 10.892], [2.646, 8.924, 12.06], [5.689, 4.797, 7.185], [4.274, 6.145, 12.09], [2.621, 10.382, 5.876], [6.006, 6.187, 7.957], [9.541, 4.578, 6.28], [8.461, 1.982, 6.785], [9.357, 9.72, 13.007], [5.648, 5.973, 9.587], [0.8, 5.669, 10.629], [9.264, 9.726, 7.059], [4.161, 2.349, 11.278], [3.673, 6.44, 13.583], [1.624, 3.633, 6.885], [4.195, 1.125, 10.148], [10.424, 0.061, 12.106], [5.227, 0.574, 5.624], [4.722, 6.643, 14.838], [0.638, 4.596, 6.021], [6.444, 4.889, 12.016], [5.017, 7.252, 7.236], [10.449, 7.564, 12.191], [8.939, 8.246, 12.431], [9.304, 4.631, 7.913], [4.519, 5.859, 5.087], [5.155, 7.275, 5.61], [0.322, 10.137, 7.104], [7.894, 7.488, 13.343], [8.298, 8.46, 10.942], [6.736, 7.377, 5.226], [0.824, 4.621, 16.461], [4.384, 8.617, 5.189], [4.37, 9.854, 7.735], [1.406, 9.924, 12.154], [9.909, 3.468, 10.399], [10.299, 4.652, 11.433], [8.979, 3.137, 5.763], [0.384, 1.981, 17.885], [10.008, 3.449, 8.798], [8.56, 3.234, 17.208], [6.792, 4.21, 14.717], [3.703, 2.785, 22.393], [0.66, 5.541, 14.829], [8.946, 1.374, 21.907], [3.705, 1.413, 23.867], [1.956, 3.903, 22.09], [4.153, 4.886, 19.967], [0.204, 2.789, 22.388], [7.236, 2.532, 20.256], [5.607, 1.375, 19.876], [1.795, 10.131, 14.773], [5.452, 1.375, 21.907], [3.701, 6.673, 23.838], [8.178, 0.586, 17.883], [7.444, 5.341, 20.157], [0.034, 7.852, 20.366], [1.958, 9.16, 22.079], [5.737, 6.118, 19.773], [6.057, 5.164, 17.822], [7.204, 4.234, 23.911], [3.112, 8.738, 16.254], [3.7, 4.231, 23.913], [0.207, 8.043, 22.359], [5.452, 5.381, 23.477], [8.952, 3.9, 22.096], [0.006, 1.572, 12.606], [3.709, 9.469, 23.897], [8.956, 0.119, 23.485], [1.816, 1.385, 19.509], [5.451, 3.901, 22.101], [0.206, 4.233, 23.906], [7.206, 8.04, 22.363], [2.305, 5.96, 19.725], [0.203, 6.673, 23.831], [5.449, 6.628, 21.885], [0.062, 2.666, 20.188], [9.011, 6.537, 19.72], [5.461, 9.158, 22.082], [1.956, 6.633, 21.881], [5.623, 8.02, 17.432], [7.003, 7.847, 20.027], [7.201, 1.415, 23.868], [0.208, 9.471, 23.897], [0.206, 1.414, 23.858], [8.904, 1.38, 19.801], [3.708, 8.041, 22.36], [7.201, 6.673, 23.839], [4.152, 4.345, 17.806], [3.864, 7.65, 20.162], [5.658, 9.027, 15.056], [6.657, 1.579, 15.775], [8.948, 6.63, 21.881], [7.21, 9.47, 23.902], [9.108, 5.56, 17.912], [3.701, 6.303, 17.968], [0.827, 7.474, 15.333], [1.955, 5.381, 23.469], [5.262, 2.596, 18.295], [7.201, 2.787, 22.394], [3.641, 1.961, 20.214], [7.164, 9.224, 18.557], [8.953, 5.381, 23.472], [0.291, 5.39, 19.759], [2.538, 5.432, 14.048], [5.459, 0.119, 23.486], [1.959, 1.377, 21.905], [0.117, 4.045, 18.213], [8.956, 9.158, 22.08], [1.959, 0.119, 23.483], [8.969, 8.345, 18.399], [4.635, 1.315, 16.907], [3.608, 8.414, 18.304], [9.12, 5.243, 14.875], [1.716, 2.523, 14.728], [5.51, 2.694, 14.391], [1.022, 1.226, 16.093], [1.359, 2.566, 13.046], [2.358, 9.933, 19.102], [0.01, 0.145, 19.842], [7.137, 6.764, 15.75], [9.001, 5.369, 11.937], [1.715, 7.511, 18.387], [7.708, 5.523, 13.406], [8.302, 1.644, 16.457], [0.423, 9.006, 18.816], [7.245, 10.49, 20.085], [4.313, 1.031, 14.905], [0.612, 9.695, 16.881], [2.91, 7.951, 13.451], [7.711, 5.019, 16.575], [2.721, 1.343, 17.337], [5.182, 10.391, 18.358], [4.43, 3.324, 16.018], [3.929, 9.692, 14.354], [5.238, 2.172, 12.518], [3.966, 9.822, 12.338], [9.61, 1.246, 15.412]]}, "structure_after_r2SCAN": {"cell_angstrom": [10.5, 10.5, 29.0], "elements": "Si O Si Si Si O O Si O O Si O O O O O Si O Si O O O O Si O Si Si O O O O Si O O O Si Si Si O O O Si Si Si Si O Si O O O O O O Si O O Si O O O O O O O O O Si O O Si O O Hf Hf O O O O Hf O Hf O O O O O O O Hf O O O O Hf Hf O O O Hf Hf O O Hf Hf O O O Hf O O O O O O O Hf Hf O Hf O O O O O O O O Hf O Hf O Hf Hf O O Hf O Hf O Hf O Hf Hf O O Sn Sn Ge O O O O O Sn Ge Sn O O O O Sn O O O Sn O O O", "tags": "000101000001100001110101011000110100001110110110101011000011010011101011212221211122111211212222122122212211221122212211112211121211211221221111111111111111111111111111", "positions_angstrom": [[4.517, 4.554, 6.078], [3.075, 4.313, 6.771], [4.161, 9.939, 6.095], [5.85, 7.225, 15.485], [8.043, 7.101, 6.161], [2.981, 2.506, 11.883], [4.951, 3.144, 5.422], [3.866, 0.668, 8.576], [1.1, 3.578, 8.438], [8.564, 9.489, 8.527], [5.426, 1.963, 6.439], [10.215, 10.264, 10.364], [0.651, 3.998, 12.725], [9.339, 2.092, 8.166], [1.422, 2.11, 6.331], [8.844, 5.83, 5.564], [1.598, 0.598, 6.912], [2.32, 3.637, 18.378], [9.41, 8.985, 9.778], [0.003, 7.816, 9.381], [9.036, 8.365, 6.223], [4.82, 3.683, 10.457], [6.899, 2.22, 7.004], [1.672, 8.536, 15.489], [2.257, 0.732, 8.39], [5.37, 5.153, 10.93], [0.87, 7.102, 10.552], [7.51, 6.721, 7.658], [4.508, 1.939, 7.793], [8.569, 0.456, 6.27], [2.408, 7.676, 10.544], [2.858, 8.646, 11.75], [5.689, 4.797, 7.185], [4.217, 5.906, 11.844], [2.621, 10.382, 5.876], [6.006, 6.187, 7.957], [9.541, 4.578, 6.28], [8.461, 1.982, 6.785], [9.752, 9.642, 12.872], [5.728, 5.985, 9.56], [0.871, 5.494, 10.511], [9.264, 9.726, 7.059], [4.417, 2.269, 11.158], [3.689, 6.171, 13.347], [1.624, 3.633, 6.885], [4.274, 1.005, 10.119], [10.773, -0.084, 11.873], [5.227, 0.574, 5.624], [4.794, 6.383, 14.534], [0.638, 4.596, 6.021], [6.541, 4.99, 12.007], [5.017, 7.252, 7.236], [10.702, 7.49, 11.994], [9.229, 8.179, 12.369], [9.304, 4.631, 7.913], [4.519, 5.859, 5.087], [5.155, 7.275, 5.61], [0.322, 10.137, 7.104], [8.277, 7.46, 13.395], [8.462, 8.387, 10.938], [6.736, 7.377, 5.226], [1.0, 4.309, 16.272], [4.384, 8.617, 5.189], [4.37, 9.854, 7.735], [1.78, 9.824, 11.867], [9.853, 3.4, 10.386], [10.354, 4.559, 11.388], [8.979, 3.137, 5.763], [0.554, 1.571, 17.587], [10.008, 3.449, 8.798], [8.719, 2.788, 16.98], [7.036, 3.829, 14.494], [3.864, 2.291, 22.074], [0.768, 5.248, 14.667], [9.107, 0.88, 21.589], [3.866, 0.919, 23.549], [2.116, 3.409, 21.772], [4.296, 4.45, 19.642], [0.365, 2.294, 22.07], [7.389, 2.057, 19.934], [5.763, 0.916, 19.557], [1.97, 9.845, 14.499], [5.612, 0.88, 21.588], [3.862, 6.178, 23.52], [8.352, 0.125, 17.554], [7.617, 4.859, 19.866], [0.205, 7.402, 20.041], [2.119, 8.666, 21.76], [5.921, 5.628, 19.5], [6.19, 4.744, 17.534], [7.364, 3.739, 23.593], [3.274, 8.4, 15.943], [3.861, 3.736, 23.594], [0.367, 7.549, 22.04], [5.612, 4.887, 23.158], [9.112, 3.406, 21.778], [0.346, 1.455, 12.266], [3.87, 8.975, 23.578], [9.117, -0.376, 23.166], [1.983, 0.95, 19.203], [5.612, 3.407, 21.782], [0.366, 3.739, 23.587], [7.367, 7.545, 22.045], [2.433, 5.52, 19.417], [0.363, 6.179, 23.512], [5.61, 6.134, 21.566], [0.211, 2.208, 19.881], [9.156, 6.109, 19.42], [5.621, 8.663, 21.763], [2.116, 6.138, 21.562], [5.769, 7.583, 17.12], [7.172, 7.367, 19.686], [7.361, 0.921, 23.55], [0.368, 8.976, 23.578], [0.366, 0.92, 23.54], [9.065, 0.927, 19.485], [3.868, 7.546, 22.042], [7.361, 6.179, 23.521], [4.249, 3.907, 17.524], [4.006, 7.185, 19.84], [5.83, 8.706, 14.806], [6.842, 1.181, 15.487], [9.108, 6.135, 21.563], [7.371, 8.976, 23.584], [9.222, 5.146, 17.634], [3.806, 5.856, 17.613], [0.953, 7.189, 15.06], [2.116, 4.887, 23.151], [5.411, 2.148, 17.986], [7.361, 2.293, 22.075], [3.807, 1.514, 19.91], [7.33, 8.781, 18.236], [9.114, 4.887, 23.153], [0.424, 4.948, 19.472], [2.635, 5.126, 13.874], [5.619, -0.375, 23.167], [2.12, 0.882, 21.587], [0.238, 3.617, 17.942], [9.116, 8.664, 21.761], [2.12, -0.375, 23.164], [9.13, 7.917, 18.072], [4.807, 0.875, 16.601], [3.746, 7.962, 17.996], [9.258, 4.963, 14.77], [1.874, 2.282, 14.56], [5.733, 2.371, 14.179], [1.199, 0.874, 15.802], [1.588, 2.474, 12.884], [2.519, 9.496, 18.784], [0.166, -0.298, 19.52], [7.17, 6.301, 15.372], [9.137, 5.363, 11.949], [1.857, 7.08, 18.064], [7.823, 5.516, 13.414], [8.486, 1.22, 16.162], [0.574, 8.572, 18.493], [7.411, 10.021, 19.76], [4.476, 0.696, 14.574], [0.773, 9.352, 16.593], [2.942, 7.681, 13.177], [7.826, 4.555, 16.336], [2.904, 0.947, 17.054], [5.349, 9.951, 18.031], [4.595, 2.946, 15.731], [4.116, 9.351, 14.051], [5.554, 1.965, 12.292], [4.285, 9.354, 12.045], [9.802, 0.925, 15.102]]}, "run_times": ["melt and quench of 2 cells with the learned potential PET-MAD, 64 runs (168 atoms): 3,478 to 8,667 s each on 4 vCPUs (AMD EPYC).", "r²SCAN relaxation, 128 runs (168 atoms): 98 to 833 s each on 16 vCPUs (AMD EPYC, Intel Xeon).", "HSE06 single point, 4 runs (168 atoms): 520 to 907 s each on 16 vCPUs (AMD EPYC, Intel Xeon)."]}